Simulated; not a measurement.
{"formula": "Sr3Mg4", "space_group": "I4/mmm", "property": "electric field gradients and quadrupole couplings", "method": {"name": "r²SCAN", "program": "dft", "known_error": "In our tests on 74 crystals, 83 quadrupole couplings of various elements lay typically 10% from the measured ones, and within 25% four times in five, though small ones can be far off."}, "notes": ["The gradients are for atoms at rest. Vzz is the tensor's principal value of largest size. A coupling is the size of eQVzz/h, for the isotope's tabulated quadrupole moment Q (Stone, IAEA, INDC(NDS)-0833, 2021). A site's number counts its element's sites in the structure's order."], "caution": "Some of these results are doubtful; see the notes after them.", "values": {"sites": {"Sr1": {"Vzz_1e21_V_per_m2": -2.73, "asymmetry": 0.0, "isotope": "87Sr", "quadrupole_coupling_size_MHz": 20.1, "highest_NQR_line_MHz": 3.35}, "Sr2": {"Vzz_1e21_V_per_m2": -2.53, "asymmetry": 0.0, "isotope": "87Sr", "quadrupole_coupling_size_MHz": 18.6, "highest_NQR_line_MHz": 3.11}, "Mg1": {"Vzz_1e21_V_per_m2": -0.14, "asymmetry": 0.0, "Vzz_axis": "along c", "isotope": "25Mg", "quadrupole_coupling_size_MHz": 0.683, "highest_NQR_line_MHz": 0.205}, "Mg2": {"Vzz_1e21_V_per_m2": 0.0}}}, "structure": {"cell": {"a": 3.927, "c": 31.933}, "sites": [["Sr", "2a", 0, 0, 0], ["Sr", "4e", 0, 0, 0.3041], ["Mg", "4e", 0, 0, 0.1211], ["Mg", "4e", 0, 0, 0.4249]], "relaxed_in": "r²SCAN", "starting_structure": "a calculated one from the Alexandria database"}, "ground_state": {"method": "r²SCAN", "program": "dft", "energy_above_hull_meV_per_atom": 90, "magnetic_order": "none"}, "notes_on_the_results": {"notes": ["At Mg1, a coarser mesh of k-points changes the gradient by 9%.", "At Mg2, Vzz is under 0.005 in size, and is counted as zero.", "At Sr1 and Sr2, a coarser mesh of k-points may change the gradient by up to a quarter, or by 0.04 × 10²¹ V/m² where it is small."]}, "run_times": {"this_property": ["r²SCAN single point with electric field gradients (7 atoms, 2,048 k-points): 11 s on 16 vCPUs (AMD EPYC).", "r²SCAN single point with electric field gradients (7 atoms, 784 k-points): 13 s on 4 vCPUs (AMD EPYC).", "Together these used 3.8 vCPU-minutes."]}}